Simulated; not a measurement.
{"formula": "Bi2SnTe4", "space_group": "R-3m", "property": "band gap under pressure", "method": {"name": "r²SCAN+rVV10, from cells of slightly less and more volume with the shape and atoms relaxed, at 0 K", "program": "dft", "known_error": "In our tests of r²SCAN on nine mostly stiff crystals without moments, the gap's dE/d ln V was on average 1.0 eV from the measured one and its dE/dP 7 meV per GPa, though a soft crystal's error per GPa can be many times that."}, "notes": ["Its molecules, chains or layers are only weakly bound to one another, so the modulus, and any slope per GPa, is rough.", "The remaining notes are on the crystal's structure and ground state.", "Without spin–orbit coupling, the gap in r²SCAN+rVV10 of a compound of Pb, Bi or Po can be far wider than the real one, as it is in PbTe and Bi₂Te₃.", "With spin–orbit coupling a gap in r²SCAN+rVV10 is usually too narrow, so it needn't be nearer the real one than the gap without."], "caution": "Some of these results are doubtful; see the notes after them.", "structure": {"cell": {"a": 4.416, "c": 42.382}, "sites": [["Bi", "6c", 0, 0, 0.4253], ["Sn", "3a", 0, 0, 0], ["Te", "6c", 0, 0, 0.132], ["Te", "6c", 0, 0, 0.2897]], "relaxed_in": "r²SCAN+rVV10", "starting_structure": "a calculated one from the Materials Project"}, "values": {"gap_slope_with_pressure_meV_per_GPa": null, "gap_slope_with_log_volume_eV": null, "least_direct_gap_slope_with_log_volume_eV": 4.22, "hydrostatic_bulk_modulus_GPa": 29.9}, "measured": ["Measured: bulk modulus 35 GPa (synchrotron powder XRD in a diamond anvil cell)."], "ground_state": {"method": "r²SCAN+rVV10", "program": "dft", "energy_above_hull_meV_per_atom": 0, "band_gap_eV": 0.7, "band_gap_with_spin_orbit_eV": 0.0, "magnetic_order": "none"}, "notes_on_the_results": {"notes": ["With 2% less and more volume (steps of 0.02 in ln V), and the shape and atoms relaxed, the pressure changes by +0.67 and −0.53 GPa, which is a bulk modulus of 29.9 GPa. Each 1% of volume changes a by 0.19% and c by 0.62%.", "The r²SCAN+rVV10 gap changes by −81 meV when squeezed and by +48 meV when stretched. Those make no single slope. The squeezed side alone gives a dE/d ln V of 4.05 eV and the stretched side 2.39, and neither counts as a result.", "The least direct gap changes by −82 meV when squeezed and by +87 meV when stretched, so its dE/d ln V is 4.22 eV and its dE/dP is −141.5 meV per GPa.", "Spin–orbit coupling closes the gap in r²SCAN+rVV10, so these values, which leave it out, may be far off.", "The remaining notes are on the crystal's structure and ground state.", "Learned potentials relaxed some other structures of this formula and put them higher, and DFT didn't calculate them, so one may still be lower."]}, "run_times": {"this_property": ["r²SCAN+rVV10 relaxation in a fixed cell, 7 runs (7 atoms, 169 k-points): from 8 s to 15 s (both of those: 4 steps) on 16 vCPUs (AMD EPYC), summing to 69 s.", "r²SCAN+rVV10 single point with band energies, 3 runs (7 atoms, 49 k-points): from 8 s (bands at 26 k-points) to 11 s (bands at 27 k-points) on 4 vCPUs (AMD EPYC), summing to 30 s.", "Together these used 20 vCPU-minutes."]}}